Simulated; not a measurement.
{"formula": "SrYBS4", "space_group": "P2_1/m", "property": "spin–orbit splittings at the band edges", "method": {"name": "r²SCAN with spin–orbit coupling", "program": "dft", "known_error": "In our tests on 11 semiconductors with no atom heavier than tellurium, r²SCAN's split-off energies were typically 5% under the measured ones (in Carrier and Wei, arXiv:cond-mat/0403409), while its gaps are usually too narrow, and its spin splittings have had only one test against measurement (Sakano et al., arXiv:1205.3005)."}, "notes": ["The bands, and so the gap, were made self-consistent with spin–orbit coupling, with no atom moved.", "The crystal has an inversion, which with time reversal keeps every level twofold, so no band's spins are split.", "Coordinates of k are in the reciprocal axes of the conventional cell.", "The remaining notes are on the crystal's structure and ground state.", "The gap in r²SCAN is typically 20 to 30% too narrow, by our tests."], "values": {"r²SCAN_gap_without_the_coupling_eV": 2.1, "r²SCAN_gap_with_the_coupling_eV": 2.1, "valence_top_at": "Γ", "conduction_bottom_at": "zone-boundary point k = (0.5, 0, 0)", "valence_spin_splitting_meV": 0, "valence_spin_splitting_coefficient_α_eV_Å": 0, "conduction_spin_splitting_meV": 0, "conduction_spin_splitting_coefficient_α_eV_Å": 0}, "structure": {"cell": {"a": 6.157, "b": 6.293, "c": 7.953, "beta": 107.5}, "sites": [["Sr", "2e", 0.2203, 0.25, 0.4291], ["Y", "2e", 0.2706, 0.25, 0.9469], ["B", "2e", 0.717, 0.25, 0.8108], ["S", "2e", 0.8934, 0.25, 0.0597], ["S", "2e", 0.9059, 0.25, 0.6511], ["S", "4f", 0.4839, 0.5089, 0.2354]], "relaxed_in": "r²SCAN", "starting_structure": "a calculated one from the Alexandria database"}, "ground_state": {"method": "r²SCAN", "program": "dft", "energy_above_hull_meV_per_atom": 35, "magnetic_order": "none"}, "notes_on_the_results": {"notes": ["Without the coupling, neither edge is a threefold level that lies clear of the other bands, so no split-off energy is given."]}, "run_times": {"this_property": ["r²SCAN+SOC single point with band energies (14 atoms, 30 k-points, with a search for the band edges): 2.3 min on 16 vCPUs (AMD EPYC)."]}}